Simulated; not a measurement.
{"formula": "Rb2MgVF6", "space_group": "Fm-3m", "property": "magnetic ground state among collinear orders", "method": {"name": "r²SCAN+U (U = 1 eV on V)", "program": "dft", "known_error": "On oxides and halides with a U in our tests, it told rightly whether a magnet has a net moment or is an antiferromagnet in 158 of 184, missed measured ordered moments by 0.3 μB on average, and gave an order to 10 of 11 that really have none. Its competing phases and elements may have used any of our builds. Put on one zero, their energies agreed within 0.13 meV per atom in nine of ten, but about one magnetic run in fifty ended in another state."}, "notes": ["The moments are spins alone, and a site's is that within a sphere whose radius is about 0.4 of its atom's shortest bond.", "In our tests on five chlorides and bromides, the gap in r²SCAN with a U was up to 1.5 eV too narrow. We have tested no fluoride, whose gap may be several eV too narrow."], "caution": "Some of these results are doubtful; see the notes after them.", "structure": {"cell": {"a": 8.237}, "sites": [["Rb", "8c", 0.25, 0.25, 0.25], ["Mg", "4a", 0, 0, 0], ["V", "4b", 0.5, 0.5, 0.5], ["F", "24e", 0.2442, 0, 0]], "relaxed_in": "r²SCAN+U (U = 1 eV on V)", "starting_structure": "a calculated one from the Alexandria database"}, "values": {"magnetic_order": "ferromagnetic", "kind_of_order_is_decided_in_this_method": false, "net_moment_μB_per_formula_unit": 3.0, "magnetisation_T": 0.25, "site_moments_μB": {"V": 2.3}, "list_of_orders": [{"order": "spins opposed in 2/3 of the V–V pairs at 5.82 Å", "energy_meV_per_magnetic_atom": -0.1}, {"order": "spins opposed in half of the V–V pairs at 5.82 Å", "energy_meV_per_magnetic_atom": -0.1}, {"order": "parallel spins", "energy_meV_per_magnetic_atom": 0}, {"order": "no moments", "energy_meV_per_magnetic_atom": 3761}]}, "ground_state": {"method": "r²SCAN+U", "program": "dft", "energy_above_hull_meV_per_atom": 0}, "notes_on_the_results": {"notes": ["By their coarse meshes of k-points, the list's energies can be several meV off.", "The lowest orders that were compared lie within 1 meV per magnetic atom of each other, so in this method the crystal would order only below about 10 K, if at all, unless other pairs of spins couple more strongly.", "The magnetic order is undecided, since the lowest states are too close to rank with confidence. One of them has opposed spins and no net moment, and the values are for another.", "No state is clearly lower than this one, of those found from four collinear starts. The list's distances and energies, per V, are from rougher runs with fewer k-points, on the structure relaxed from parallel spins. With the full k-points, and relaxed only where that promised a gain, the best other state lies 0.1 meV per V lower. That is so slight that parallel spins are shown by convention. The gap depends on the order: in r²SCAN+U and on the same k-points, another state, with opposed spins and no net moment, has a gap that is 0.14 eV wider. In the list, the state at +3761 is a metal."]}}